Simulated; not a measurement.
{"material": "amorphous SiO₂/largely crystalline HfO₂ with an oxide layer of 75% Lu and 25% W", "family": "dipole layers between amorphous silica and largely crystalline hafnia", "design": {"dopant": "W", "codopant": "Lu", "share": 75}, "added_cations_1e14_per_cm2": {"Lu": 5.44, "W": 1.81}, "method": "Learned potentials made this structure. NEP89 quenched the two films, and PET-MAD relaxed them, and then, with every mass set to 25 u, melted the middle of the stack at 5000 K, held it at 3200 K for 4.5 ps, cooled it to 1400 K in 9 ps and then to 100 K, and relaxed it. r²SCAN at 500 eV (PAW, Γ point, dipole correction) then relaxed it for up to 12 steps, towards 0.12 eV/Å. Atoms tagged 0 stayed where the potentials put them, and those tagged 2 moved as one body. The undoped stacks' and crystalline oxides' values were calculated beforehand in the DFT code, with the same PAW files. A threshold shift is the vacuum step of a blank, which is the same stack with a layer of HfO₂, less this stack's.", "check_against_measurements": "This method missed its check: for six elements, differences between mean shifts were 0.32 V off, where 0.25 was allowed and predicting no change gives 0.44. That supports a large change's direction, and not its size. The other quantities are unchecked. No measured shift was compared for Lu. No measured shift was compared for W.", "limits": "There is no silicon channel, gate metal or fixed charge, and the layer was put at the interface by hand. The potentials have no explicit long-range electrostatics. PET-MAD's energies favour large dipoles more than r²SCAN's do, so it probably exaggerates differences between layers. The slab's free faces can set its gap. The melt's height is fixed by an assumed volume for each oxide, which the added thickness mostly repeats.", "note": "This is one small glass. Its step scatters from glass to glass by 0.6 to 1.2 V, depending on the layer, so only the mean of many is a prediction. A state's shares are as the DFT code divides it among the atoms, and another division would give other shares.", "zero_of_the_shifts": "The blank only adds HfO₂ to HfO₂, which should shift nothing, yet its vacuum step lies 0.26 ± 0.05 V from that of the stack with no layer, for an unknown cause. So the zero of these shifts is unsure by about that much, and those from the blank were mostly more negative than the measured ones. This layer's mean shift is negative from the blank and positive from the stack with no layer, so the calculation doesn't show which way it moves a threshold.", "threshold_shift_of_all_cells_V": {"mean": -0.104, "standard_error": 0.07, "cells": 127, "mean_from_the_stack_with_no_layer": 0.164}, "r2SCAN": {"vacuum_step_hafnia_less_silica_eV": -0.689, "slab_gap_eV": 3.754, "highest_filled_state_shares": {"Si": 0.0, "O": 0.94, "Hf": 0.04, "Lu": 0.01, "W": 0.0}, "lowest_empty_state_shares": {"Si": 0.01, "O": 0.4, "Hf": 0.06, "Lu": 0.02, "W": 0.52}, "threshold_shift_V": -0.552, "largest_force_left_eV_per_angstrom": 0.091, "dopants": {"Lu": {"effective_coordination_number": 5.57, "oxygen_bond_angstrom": 2.216, "share_of_its_oxygens_on_Si": 0.42, "share_of_its_oxygens_on_Hf": 0.46}, "W": {"effective_coordination_number": 4.37, "oxygen_bond_angstrom": 1.804, "share_of_its_oxygens_on_Si": 0.11, "share_of_its_oxygens_on_Hf": 0.33}}, "Si_O_Si_bridges": 41, "oxygens_on_one_Si": 14, "O_O_bonds": 0}, "structure_from_the_learned_potentials": {"cell_angstrom": [10.5, 10.5, 29.0], "elements": "Si Si O O O O Si Si O Si Si Si O O Si O O O O O Si Si Si O Si Si O O Si Si O Si O O O O O Si Si O O O O O O O O O O O Si O Si O O O Si O O O Si O O O O O O O O Si Si O O O O O Hf Hf Hf O O O Hf O O O O O Hf O Hf O Hf O O O O Hf O O Hf O Hf Hf Hf O O Hf Hf O Hf O O O O O Hf O O O O O Hf Hf Hf O Hf O Hf O O O O O O Hf O O O O O Hf O Hf Lu Lu Lu W O W O O Lu O O O Lu O O O O Lu O O O O O", "tags": "11101110100010000010101010011111000100001110011001001010010111100110010111211111121212222121212112221222111211222212111221212112221111222222112111111111111111111111111", "positions_angstrom": [[1.948, 0.443, 12.252], [8.144, 1.016, 9.016], [1.874, 5.704, 9.353], [2.651, 1.291, 7.037], [1.901, 4.638, 14.226], [8.809, 9.435, 12.448], [5.761, 7.816, 11.049], [8.625, 1.405, 5.928], [10.093, 5.732, 15.462], [2.862, 2.906, 6.968], [1.826, 6.92, 8.32], [10.411, 3.842, 5.878], [5.358, 6.326, 11.569], [6.499, 3.457, 7.201], [7.624, 4.631, 7.245], [4.256, 3.054, 6.046], [7.015, 5.874, 6.421], [8.949, 10.359, 5.505], [6.324, 8.567, 12.382], [7.37, 8.236, 5.379], [9.274, 0.312, 11.746], [3.783, 0.12, 7.074], [2.424, 4.234, 9.733], [3.461, 9.398, 6.043], [7.809, 8.231, 12.978], [7.291, 8.768, 8.586], [8.755, 1.414, 7.571], [7.767, 4.454, 13.753], [8.61, 5.232, 12.613], [7.539, 3.949, 10.088], [8.742, 1.665, 12.466], [4.925, 4.756, 11.652], [2.096, 7.242, 5.174], [6.136, 8.044, 7.695], [7.091, 1.838, 5.441], [4.64, 4.367, 13.23], [9.135, 4.276, 6.79], [0.604, 6.722, 5.662], [6.324, 7.329, 6.232], [3.176, 3.6, 8.426], [2.332, 1.962, 12.716], [0.383, 0.665, 11.811], [7.656, 2.4, 9.668], [7.843, 4.937, 8.809], [9.776, 2.42, 5.296], [7.037, 7.98, 10.001], [1.875, 8.279, 9.285], [1.421, 3.504, 6.461], [3.222, 7.095, 7.497], [8.669, 4.339, 11.213], [3.409, 7.758, 6.019], [8.639, 8.682, 7.626], [0.304, 4.752, 14.436], [4.869, 7.239, 5.51], [4.389, 8.402, 10.453], [10.0, 7.893, 5.396], [8.78, 8.806, 5.978], [2.67, 10.254, 10.982], [7.026, 10.352, 8.833], [6.128, 4.012, 10.868], [5.008, 0.792, 16.745], [8.284, 6.784, 12.347], [10.333, 3.174, 14.423], [5.224, 0.85, 6.85], [3.758, 9.966, 8.536], [1.217, 3.366, 10.307], [3.551, 4.458, 10.882], [0.204, 5.249, 5.041], [0.657, 6.54, 7.279], [3.135, 9.206, 9.814], [5.748, 2.313, 6.329], [9.102, 0.327, 10.131], [3.961, 9.466, 19.892], [7.44, 6.239, 16.696], [8.05, 2.544, 23.954], [5.316, 9.885, 16.024], [4.989, 4.174, 19.875], [2.691, 6.012, 17.614], [0.074, 7.658, 19.751], [6.191, 4.349, 18.187], [9.411, 7.225, 18.036], [2.8, 6.048, 23.947], [4.95, 7.681, 19.726], [10.492, 2.546, 23.896], [7.899, 9.063, 16.842], [8.052, 6.042, 23.949], [2.794, 9.547, 23.951], [10.446, 7.799, 21.94], [9.197, 7.795, 23.526], [1.881, 2.069, 15.872], [6.61, 9.543, 22.426], [0.705, 2.512, 20.198], [9.198, 0.792, 23.528], [6.338, 5.997, 20.308], [7.723, 4.29, 22.137], [1.561, 7.603, 18.332], [7.77, 8.043, 14.564], [3.944, 0.794, 23.527], [5.196, 0.793, 21.942], [7.725, 0.791, 22.14], [10.43, 0.644, 19.872], [5.197, 7.792, 21.94], [3.944, 7.796, 23.524], [3.946, 4.295, 23.528], [4.908, 0.858, 19.788], [9.262, 9.316, 19.81], [0.723, 0.367, 17.921], [1.36, 6.048, 22.42], [7.707, 9.766, 18.711], [3.866, 2.578, 19.892], [6.61, 6.042, 22.425], [7.724, 7.795, 22.138], [5.196, 4.294, 21.943], [10.448, 0.794, 21.941], [6.621, 7.855, 18.589], [10.493, 6.047, 23.894], [7.807, 6.004, 18.819], [3.907, 5.86, 19.342], [5.384, 6.724, 15.176], [2.474, 7.799, 22.132], [2.475, 0.798, 22.135], [1.218, 9.585, 20.23], [6.609, 2.54, 22.427], [7.588, 2.694, 18.215], [1.358, 9.548, 22.421], [6.441, 2.53, 20.149], [9.081, 7.409, 16.06], [10.488, 9.548, 23.896], [1.361, 2.547, 22.423], [2.799, 2.547, 23.952], [9.889, 2.72, 17.22], [6.245, 0.938, 17.956], [4.258, 7.829, 17.707], [1.306, 4.737, 18.136], [5.235, 9.543, 23.894], [9.197, 4.292, 23.524], [5.241, 2.543, 23.9], [5.243, 6.047, 23.9], [8.046, 9.544, 23.959], [2.475, 4.297, 22.137], [1.231, 6.039, 20.398], [0.136, 4.448, 19.736], [10.447, 4.293, 21.938], [6.001, 8.082, 16.459], [2.567, 9.464, 18.245], [3.6, 6.075, 14.302], [6.061, 4.719, 15.953], [0.335, 1.468, 16.484], [8.747, 4.154, 18.911], [1.826, 8.584, 14.776], [8.665, 1.107, 18.946], [7.37, 2.958, 16.245], [3.286, 2.918, 14.539], [2.729, 7.754, 13.414], [9.698, 0.745, 15.326], [6.424, 9.804, 20.262], [0.303, 2.941, 12.061], [3.854, 4.789, 16.192], [2.288, 7.02, 15.789], [9.236, 6.145, 20.209], [1.841, 10.077, 13.588], [8.379, 2.443, 14.462], [0.054, 8.407, 14.976], [4.844, 1.992, 15.685], [2.428, 9.65, 16.064], [3.854, 0.704, 17.9], [10.25, 5.109, 12.891]]}, "structure_after_r2SCAN": {"cell_angstrom": [10.5, 10.5, 29.0], "elements": "Si Si O O O O Si Si O Si Si Si O O Si O O O O O Si Si Si O Si Si O O Si Si O Si O O O O O Si Si O O O O O O O O O O O Si O Si O O O Si O O O Si O O O O O O O O Si Si O O O O O Hf Hf Hf O O O Hf O O O O O Hf O Hf O Hf O O O O Hf O O Hf O Hf Hf Hf O O Hf Hf O Hf O O O O O Hf O O O O O Hf Hf Hf O Hf O Hf O O O O O O Hf O O O O O Hf O Hf Lu Lu Lu W O W O O Lu O O O Lu O O O O Lu O O O O O", "tags": "11101110100010000010101010011111000100001110011001001010010111100110010111211111121212222121212112221222111211222212111221212112221111222222112111111111111111111111111", "positions_angstrom": [[2.2, 0.404, 12.19], [8.19, 0.984, 9.016], [1.837, 5.696, 9.33], [2.651, 1.291, 7.037], [2.212, 4.62, 14.021], [9.01, 9.402, 12.309], [5.899, 7.758, 11.022], [8.625, 1.405, 5.928], [10.483, 5.779, 15.297], [2.862, 2.906, 6.968], [1.826, 6.92, 8.32], [10.411, 3.842, 5.878], [5.517, 6.262, 11.546], [6.499, 3.457, 7.201], [7.624, 4.631, 7.245], [4.256, 3.054, 6.046], [7.015, 5.874, 6.421], [8.949, 10.359, 5.505], [6.508, 8.506, 12.34], [7.37, 8.236, 5.379], [9.53, 0.268, 11.627], [3.783, 0.12, 7.074], [2.426, 4.252, 9.713], [3.461, 9.398, 6.043], [8.027, 8.218, 12.894], [7.291, 8.768, 8.586], [8.755, 1.414, 7.571], [7.995, 4.434, 13.802], [8.784, 5.186, 12.597], [7.564, 3.916, 10.051], [9.078, 1.636, 12.374], [4.999, 4.708, 11.501], [2.096, 7.242, 5.174], [6.136, 8.044, 7.695], [7.091, 1.838, 5.441], [4.889, 4.269, 13.06], [9.135, 4.276, 6.79], [0.604, 6.722, 5.662], [6.324, 7.329, 6.232], [3.176, 3.6, 8.426], [2.598, 1.93, 12.568], [0.646, 0.549, 11.661], [7.753, 2.362, 9.694], [7.843, 4.937, 8.809], [9.776, 2.42, 5.296], [7.161, 7.929, 9.97], [1.936, 8.251, 9.318], [1.421, 3.504, 6.461], [3.222, 7.095, 7.497], [8.588, 4.357, 11.214], [3.409, 7.758, 6.019], [8.639, 8.682, 7.626], [0.627, 4.726, 14.313], [4.869, 7.239, 5.51], [4.54, 8.285, 10.344], [10.0, 7.893, 5.396], [8.78, 8.806, 5.978], [2.953, 10.158, 10.996], [7.026, 10.352, 8.833], [6.052, 3.922, 10.595], [5.613, 0.846, 16.572], [8.507, 6.753, 12.346], [10.638, 3.147, 14.424], [5.224, 0.85, 6.85], [3.758, 9.966, 8.536], [1.245, 3.344, 10.256], [3.543, 4.556, 10.854], [0.204, 5.249, 5.041], [0.657, 6.54, 7.279], [3.258, 9.119, 9.797], [5.748, 2.313, 6.329], [9.233, 0.276, 10.033], [4.568, 9.533, 19.708], [7.926, 6.317, 16.547], [8.682, 2.619, 23.758], [5.942, 9.958, 15.834], [5.557, 4.246, 19.704], [3.244, 6.073, 17.437], [0.658, 7.724, 19.558], [6.748, 4.422, 18.04], [9.982, 7.282, 17.851], [3.432, 6.124, 23.752], [5.529, 7.734, 19.545], [11.124, 2.622, 23.701], [8.457, 9.122, 16.697], [8.684, 6.118, 23.753], [3.426, 9.623, 23.755], [11.078, 7.875, 21.744], [9.829, 7.871, 23.33], [2.324, 1.906, 15.583], [7.242, 9.619, 22.23], [1.324, 2.579, 20.008], [9.83, 0.868, 23.333], [6.921, 6.072, 20.13], [8.355, 4.366, 21.941], [2.148, 7.663, 18.145], [8.087, 8.131, 14.488], [4.576, 0.87, 23.331], [5.828, 0.869, 21.746], [8.357, 0.867, 21.945], [11.041, 0.715, 19.676], [5.828, 7.868, 21.744], [4.576, 7.872, 23.328], [4.578, 4.371, 23.332], [5.504, 0.908, 19.613], [9.872, 9.388, 19.623], [1.256, 0.359, 17.691], [1.992, 6.124, 22.225], [8.302, 9.835, 18.545], [4.474, 2.63, 19.713], [7.242, 6.118, 22.23], [8.356, 7.87, 21.943], [5.828, 4.37, 21.748], [11.079, 0.87, 21.745], [7.183, 7.942, 18.43], [11.125, 6.123, 23.698], [8.38, 6.082, 18.653], [4.485, 5.91, 19.161], [5.81, 6.727, 15.04], [3.106, 7.875, 21.936], [3.107, 0.874, 21.939], [1.837, 9.667, 20.028], [7.241, 2.616, 22.231], [8.16, 2.766, 18.144], [1.99, 9.624, 22.225], [7.042, 2.604, 19.99], [9.567, 7.5, 15.912], [11.12, 9.624, 23.7], [1.993, 2.623, 22.227], [3.431, 2.623, 23.756], [10.557, 2.812, 17.178], [6.834, 0.988, 17.794], [4.814, 7.881, 17.532], [1.886, 4.797, 17.948], [5.867, 9.619, 23.698], [9.829, 4.368, 23.328], [5.873, 2.619, 23.704], [5.875, 6.123, 23.704], [8.677, 9.62, 23.763], [3.107, 4.372, 21.941], [1.822, 6.102, 20.202], [0.724, 4.503, 19.546], [11.079, 4.369, 21.742], [6.535, 8.113, 16.264], [3.151, 9.532, 18.075], [4.042, 6.081, 14.111], [6.598, 4.746, 15.796], [0.763, 1.494, 16.31], [9.319, 4.242, 18.768], [2.341, 8.594, 14.668], [9.261, 1.175, 18.798], [7.927, 3.017, 16.202], [3.758, 2.992, 14.518], [3.257, 7.85, 13.276], [9.962, 0.777, 15.313], [7.037, 9.887, 20.094], [0.636, 2.83, 12.108], [4.317, 4.722, 15.944], [2.744, 6.97, 15.612], [9.816, 6.235, 20.039], [2.095, 10.106, 13.553], [8.667, 2.339, 14.4], [0.558, 8.471, 14.947], [5.453, 2.048, 15.502], [3.133, 9.589, 15.882], [4.44, 0.77, 17.704], [10.426, 4.977, 12.787]]}, "run_times": ["melt and quench of 2 cells with the learned potential PET-MAD, 64 runs (167 atoms): 3,317 to 6,830 s each on 4 vCPUs (AMD EPYC).", "r²SCAN relaxation, 128 runs (167 atoms): 148 to 882 s each on 16 vCPUs (AMD EPYC, Intel Xeon).", "HSE06 single point, 4 runs (167 atoms): 535 to 853 s each on 16 vCPUs (AMD EPYC, Intel Xeon)."]}